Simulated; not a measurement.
{"formula": "La2NIBr2", "space_group": "C2/m", "property": "Bader charges", "method": {"name": "r²SCAN+rVV10, with Bader's analysis of the density", "program": "our DFT code", "known_error": "In our tests on over 100 crystals, our DFT code's and VASP's mean charges of an element differed by 0.01 e in the median, and by about 0.3 e at most, in perchlorates, where our DFT code's match a calculation with all the electrons."}, "notes": ["A Bader charge is not an oxidation state: in a salt it's usually smaller, and in an alloy it also counts how the atoms share the space.", "Our own script averages the atoms' charges, and gives any maximum of the density on a bond between two like atoms of a non-metal or metalloid to those atoms.", "The values leave out spin–orbit coupling.", "The remaining notes are on the crystal's structure and ground state.", "The gap of a halide in r²SCAN+rVV10 is typically 25 to 35% too narrow, by our tests."], "caution": "The crystal's structure or ground state is in some doubt; see the notes after the results.", "values": {"mean_charges_e": {"La": 1.89, "N": -1.71, "I": -0.67, "Br": -0.7}, "mean_basin_volumes_Å3": {"La": 21.5, "N": 19.0, "I": 47.9, "Br": 34.6}}, "structure": {"cell": {"a": 16.91, "b": 4.162, "c": 11.545, "beta": 118}, "sites": [["La", "4i", 0.0881, 0, 0.4542], ["La", "4i", 0.3694, 0, 0.2209], ["N", "4i", 0.0705, 0, 0.6472], ["I", "4i", 0.1486, 0, 0.0176], ["Br", "4i", 0.2698, 0, 0.3841], ["Br", "4i", 0.4432, 0, 0.7537]], "relaxed_in": "r²SCAN+rVV10", "starting_structure": "a calculated one from the Open Quantum Materials Database"}, "ground_state": {"method": "r²SCAN+rVV10", "program": "our DFT code", "energy_above_hull_meV_per_atom": 49, "magnetic_order": "none"}, "notes_on_the_results": {"notes": ["The remaining notes are on the crystal's structure and ground state.", "The crystal's strongest bonds, judged by their lengths, formed layers before its relaxation, and now form a three-dimensional network."]}, "run_times": {"this_property": ["Our DFT code, r²SCAN+rVV10 single point with Bader charges (12 atoms, 108 k-points): 26 s on 16 vCPUs (Intel Xeon)."]}}